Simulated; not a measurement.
{"formula": "Ca6AgSi2", "space_group": "Immm", "property": "orbital make-up of the electronic states", "method": {"name": "r²SCAN, with Löwdin's projections of the states", "program": "our DFT code", "known_error": "In our tests on 61 crystals, our DFT code and VASP agreed within 0.05 eV on a centre and 1 point on a share nine times in ten, but another choice of orbitals often changes a share by 10 to 60% of itself, and typically moves a centre by 0.1 eV, or by 0.3 for an early metal's d and 0.7 for a metal's p."}, "notes": ["Our DFT code projects the states on free atoms' orbitals, made orthogonal by Löwdin's method, and our own script averages over energy, so counts and shares are approximate.", "The remaining notes are on the crystal's structure and ground state.", "r²SCAN can give a metal moments that are too large, or that the real one lacks, and can choose the wrong order."], "caution": "The crystal's structure or ground state is in some doubt; see the notes after the results.", "structure": {"cell": {"a": 9.804, "b": 10.022, "c": 10.757}, "sites": [["Ca", "8l", 0, 0.3078, 0.3246], ["Ca", "8m", 0.1999, 0, 0.2429], ["Ca", "8n", 0.1813, 0.2772, 0], ["Ag", "2a", 0, 0, 0], ["Ag", "2c", 0.5, 0.5, 0], ["Si", "4e", 0.3648, 0, 0], ["Si", "4j", 0.5, 0, 0.3881]], "relaxed_in": "r²SCAN", "starting_structure": "a calculated one from the Alexandria database"}, "values": {"filled_shells": null, "shares_at_the_fermi_level_percent": null}, "ground_state": {"method": "r²SCAN", "program": "our DFT code", "energy_above_hull_meV_per_atom": 91, "magnetic_order": "ferromagnetic", "kind_of_order_is_decided_in_this_method": false}, "notes_on_the_results": {"notes": ["A run for this analysis departs from the ground state's: a moment differs by 0.43 μB. So one of the two isn't converged, or they are in different states. For that reason its figures, which follow, don't count as the crystal's values. Filled states per atom, of the shells that this analysis covers, with their centre, and in brackets their mean energies around the 10% and the 90% mark: Ag 4d, 9.9 electrons at −4.65 eV (−4.85 to −4.45); Si 3p, 4.0 electrons at −1.84 eV (−3.95 to −0.47). Energies are from the Fermi level, and states are counted down to −12 eV, or −17 for Si 3p. A shell may have gaps between its marks, and a little weight in a distant band can pull either one far out.", "A run for this analysis departs from the ground state's: a moment differs by 0.43 μB. So one of the two isn't converged, or they are in different states. For that reason its figures, which follow, don't count as the crystal's values. States at the Fermi level, per eV and per atom of each element: Ca 3d 0.333, Ag 4d 0.007 and Si 3p 0.202. So the states there are 57% Ca 3d, 11% Si 3p and 32% in other orbitals. The d shell of Ca is wide enough to take in part of its neighbours' states, so its share can be too high. All the states, of both spins, per eV and atom: 0.392 at the Fermi level. Below it they average 0.664 over 0.3 eV and 0.624 over 1.5 eV, and above it 0.734 and 0.636. Averaged over about 0.1 eV, the curve that gives those means has 0.751 at its own Fermi level, so the figures at the Fermi level depend much on how the states are smeared and sampled. Within 1.5 eV of the Fermi level, and averaged over about 0.1 eV, that density is highest (0.86) at the upper end of that range. It is lowest (0.28) at +0.80 eV.", "The remaining notes are on the crystal's structure and ground state.", "The magnetic order is undecided, since no order with opposed spins was tried."]}, "run_times": {"this_property": ["Our DFT code, r²SCAN single point with density of states, 8 runs (18 atoms, 10×10×10 k-mesh for the density of states, spin-polarised): from 2.4 min (5×5×5 k-mesh) to 6.0 min (8×8×8 k-mesh) on 16 vCPUs, summing to 35 min.", "Of these, the runs added for the analysis of the shells (methods run: r²SCAN) used 4.1 vCPU-hours.", "Of these, the runs added for the analysis of the Fermi level (methods run: r²SCAN) used 5.2 vCPU-hours.", "A calculation may also rest on runs that weren't added for it."]}}